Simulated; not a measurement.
{"material": "CoSi on CdTe(001)", "family": "semiconductors under one contact", "design": {"semiconductor": "CdTe", "face": "(001)", "contact": "CoSi"}, "name": "CoSi on CdTe(001)", "semiconductor": "CdTe", "semiconductor_face": "(001)", "contact": "CoSi", "contact_structure": "FeSi type", "contact_space_group": "P2_13", "spin": "none, so any magnetic order is left out", "terminating_element": null, "segregated_element": null, "method": "Periodic cells of alternating semiconductor and contact, each with two interfaces and its own orientation of the contact, which takes the strain. The learned potential PET-MAD chose each cell's endings and arrangement. Our DFT code then relaxed all but the semiconductor's middle in r²SCAN (PAW, 480 eV). A barrier joins r²SCAN's Fermi level to the bulk's HSE06 band edges through the electrostatic potential in that middle, with spin–orbit coupling in the valence edge. It and the interface energy are means of the cell's two interfaces. The interface energy is against the bulk semiconductor and the strained contact, whose strain energy is the learned potential's, at the chemical potentials given, which are in the middle of any range that is left free, and against the pure element for any added atoms. That with no reservoir has each cell at the potentials that favour it least, of those that the two crystals allow. A relaxation has settled once its forces are under 0.12 eV/Å and the next step promises under 0.03 eV, or once they are under 0.35 eV/Å and two steps have gained under 0.03 eV.", "check_against_measurements": {"summary": "The calculated electron barriers were compared with 84 published values, for cleanly laid metals and a few silicides on 16 semiconductors, and their difference between two semiconductors under one contact was 0.42 eV off (root mean square), or 0.38 eV without two partly finished cases. Diamond, SiC, GaN and ZnO were then set aside, as their barriers had been 0.6 to 1.2 eV off in separate checks of changing the contact, and on the other eleven it was 0.30 eV off, against 0.58 eV for predicting none, with barriers that were 0.16 eV too low on average, and nearly 0.4 eV on ZnS, ZnTe and CdTe. The difference between two contacts on one III–V crystal was worse than predicting none, and so was that between two nitrides or other such compounds on Si or Ge. On Ge, counting a later comparison, six of the seven contacts that were calculated under 0.35 eV measure 0.49 to 0.60. The ordered alloys, InAs, GaSb, AlSb, AlP, BP, BAs, BeTe, CdSe, the polar faces of CdS, compound contacts on any of these but Si and Ge, hole barriers, interface energies and the effect of changing the face are unchecked.", "properties": {"electron barrier": {"bar": "missed, with an error in a change of 0.42 eV, against a bar of 0.40 and 1.50 for predicting no change, once two partly finished cases are counted", "least_change_taken_as_resolved": "0.45 eV"}}, "failed": {"a barrier's change between two contacts on one III–V crystal": "an error in a change of 0.22 eV, against a bar of 0.40 and 0.17 for predicting no change", "a barrier's change between two nitrides or other such compounds on Si or Ge": "an error in a change of 0.36 eV, against a bar of 0.40 and 0.26 for predicting no change"}}, "notes": ["every interface is clean and at 0 K; the search lets the outer 3 to 4 Å of each crystal mix, which for a reactive metal can take up most or all of the contact, as that may be only 11 Å thick", "the search is short and can miss the lowest arrangement, and the barriers have no image lowering or band bending", "the k-mesh is shifted to leave out the zone's centre, so states at a band's very edge aren't sampled; a negative barrier means that the Fermi level lies in the band, and its size is rough", "VASP supplied the band edges' small steps from the k-mesh to the true extrema, and the spin–orbit shift"], "caution": "Some of these results are doubtful; see the notes after them.", "electron_barrier_eV": 0.38, "hole_barrier_eV": 0.86, "hse06_band_gap_eV": 1.24, "interface_energy_J_per_m2": 1.82, "interface_energy_with_no_reservoir_J_per_m2": 2.24, "values_are": "means over the cells", "cells_without_a_result": 0, "barrier_standard_error_eV": 0.27, "barrier_standard_error_is": "from the difference between a cell's two interfaces", "chemical_potentials_against_the_elements_eV": {"Cd": -0.57, "Te": -0.57, "Co": -0.49, "Si": -0.49}, "cells": [{"contact_face": "(110)", "contact_strains_percent": [5.8, -0.2], "area_angstrom2": 86.1, "formula": "Cd27Co47Si43Te33", "electron_barrier_eV": 0.44, "hole_barrier_eV": 0.81, "interface_energy_J_per_m2": 1.81, "rough_electron_barriers_at_the_semiconductors_upper_and_lower_faces_from_the_field_in_its_middle_eV": [-0.06, 0.93], "k_mesh": [4, 2, 1], "largest_force_eV_per_angstrom": 0.095, "relaxation_settled": true, "thickest_mixed_layer_angstrom": 0.0, "contact_atoms": 90, "contact_atoms_over_3.6_angstrom_from_the_semiconductors": 55, "structure_from_the_learned_potential": {"lattice_angstrom": [[-4.639, 4.639, 0.0], [-9.278, -9.278, 0.0], [-2.634, -4.631, 36.166]], "species": ["Si", "Si", "Si", "Si", "Si", "Si", "Co", "Co", "Co", "Si", "Si", "Si", "Co", "Co", "Co", "Co", "Co", "Co", "Si", "Si", "Si", "Co", "Co", "Co", "Si", "Te", "Te", "Te", "Te", "Cd", "Cd", "Cd", "Te", "Te", "Te", "Te", "Cd", "Cd", "Cd", "Cd", "Te", "Te", "Te", "Te", "Cd", "Cd", "Cd", "Cd", "Te", "Te", "Te", "Te", "Cd", "Cd", "Cd", "Cd", "Te", "Te", "Te", "Te", "Cd", "Cd", "Cd", "Cd", "Te", "Te", "Te", "Te", "Cd", "Cd", "Cd", "Cd", "Te", "Te", "Te", "Te", "Cd", "Cd", "Cd", "Te", "Cd", "Te", "Te", "Te", "Te", "Co", "Co", "Si", "Si", "Si", "Co", "Co", "Co", "Co", "Co", "Co", "Si", "Co", "Si", "Si", "Co", "Co", "Si", "Si", "Si", "Si", "Si", "Si", "Co", "Co", "Si", "Si", "Co", "Si", "Co", "Co", "Co", "Co", "Co", "Co", "Si", "Si", "Si", "Co", "Co", "Co", "Si", "Si", "Si", "Si", "Si", "Si", "Co", "Co", "Co", "Si", "Si", "Si", "Co", "Co", "Co", "Co", "Co", "Co", "Si", "Si", "Si", "Co", "Co", "Co"], "cartesian_positions_angstrom": [[-3.698, -1.502, -15.112], [-6.796, -4.586, -15.095], [-9.891, -7.677, -15.093], [-6.41, -1.823, -14.698], [-9.478, -4.992, -14.679], [-3.323, 1.242, -14.665], [-8.515, -2.984, -14.158], [-11.581, -6.042, -14.138], [-5.431, 0.169, -14.089], [-4.652, 3.691, -14.025], [-10.817, -2.531, -13.997], [-7.776, 0.594, -13.994], [-6.608, 2.592, -13.528], [-12.781, -3.581, -13.514], [-9.675, -0.516, -13.391], [-4.659, -2.361, -13.321], [-1.558, 0.681, -13.313], [-7.669, -5.511, -13.292], [-6.602, -3.488, -12.732], [-9.667, -6.669, -12.707], [-3.522, -0.518, -12.711], [-7.129, -1.312, -12.619], [-3.976, 1.83, -12.596], [-10.129, -4.425, -12.574], [-9.007, -2.437, -12.011], [-6.174, 0.997, -11.651], [-12.335, -5.108, -11.632], [-6.382, -5.427, -11.042], [-2.341, 0.766, -10.841], [-5.157, -2.005, -10.712], [-9.42, -4.548, -10.037], [-4.639, 4.619, -8.963], [-9.212, -6.719, -8.102], [-9.201, -2.35, -8.287], [-4.661, 2.04, -8.195], [-4.636, -2.731, -8.166], [-6.744, -6.944, -6.55], [-6.938, -2.319, -6.619], [-2.332, -2.307, -6.581], [-11.662, -6.948, -6.538], [-6.959, -4.639, -4.92], [-6.959, 0.0, -4.92], [-2.32, 0.0, -4.92], [-11.598, -4.639, -4.92], [-9.278, -4.639, -3.28], [-4.639, -4.639, -3.28], [-4.639, 0.0, -3.28], [0.0, 0.0, -3.28], [-9.278, -2.32, -1.64], [-4.639, -2.32, -1.64], [-4.639, 2.32, -1.64], [-9.278, -6.959, -1.64], [-11.598, -2.32, 0.0], [-6.959, -2.32, 0.0], [-2.32, -2.32, 0.0], [-2.32, 2.32, 0.0], [-6.959, -4.639, 1.64], [-6.959, 0.0, 1.64], [-2.32, 0.0, 1.64], [-11.598, -4.639, 1.64], [-9.278, -4.639, 3.28], [-4.639, -4.639, 3.28], [-4.639, 0.0, 3.28], [0.0, 0.0, 3.28], [-9.278, -2.32, 4.92], [-4.639, -2.32, 4.92], [-4.639, 2.32, 4.92], [-9.278, -6.959, 4.92], [-6.954, -6.904, 6.527], [-6.928, -2.112, 6.574], [-2.317, -2.45, 6.554], [-2.32, 2.251, 6.486], [-11.924, -4.657, 8.062], [-2.147, -0.054, 8.126], [-7.2, 0.028, 8.355], [-6.829, -4.577, 8.295], [-9.43, -4.894, 9.13], [-4.644, 0.089, 9.338], [-4.644, 4.346, 10.189], [-9.791, -6.938, 11.054], [-6.49, -4.715, 11.102], [-3.703, -2.083, 11.15], [-4.889, 1.788, 11.896], [-8.02, -1.156, 12.009], [-11.277, -3.971, 12.118], [-4.213, 3.992, 12.905], [-7.204, 0.974, 12.942], [-8.042, -6.269, 13.036], [-4.98, -3.233, 13.052], [-1.828, -0.154, 13.076], [-6.874, -4.376, 13.606], [-9.974, -7.413, 13.614], [-3.774, -1.288, 13.633], [-3.388, 1.409, 13.832], [-6.487, -1.67, 13.876], [-9.617, -4.729, 13.9], [-11.613, -5.901, 14.341], [-8.945, -0.526, 14.356], [-5.384, 0.285, 14.375], [-8.486, -2.831, 14.378], [-12.092, -3.512, 14.434], [-5.871, 2.626, 14.502], [-6.312, -6.135, 14.942], [-0.151, 0.07, 14.995], [-3.214, -3.023, 15.009], [-2.859, -0.327, 15.424], [-5.982, -3.41, 15.427], [-9.068, -6.493, 15.426], [-1.872, 1.688, 15.957], [-4.957, -1.414, 15.969], [-4.163, 2.142, 15.951], [-10.364, -4.027, 15.945], [-8.047, -4.504, 15.982], [-7.258, -0.946, 15.959], [-6.119, 1.078, 16.617], [-9.21, -2.008, 16.582], [-12.312, -5.096, 16.596], [-1.066, -0.878, 16.85], [-4.174, -3.984, 16.803], [-7.264, -7.067, 16.817], [-3.093, -2.021, 17.476], [-6.192, -5.112, 17.458], [-9.281, -8.198, 17.477], [-3.568, 0.286, 17.51], [-6.668, -2.808, 17.524], [-9.763, -5.895, 17.516], [-2.497, 2.406, 18.043], [-5.584, -0.693, 18.05], [-8.69, -3.778, 18.048], [-5.158, 1.977, 18.452], [-8.256, -1.119, 18.438], [-11.354, -4.208, 18.444], [-4.178, 3.994, 18.986], [-7.28, 0.897, 18.978], [-10.371, -2.19, 18.965], [-1.844, -0.17, 19.015], [-4.943, -3.267, 19.016], [-8.034, -6.353, 19.006], [-3.805, -1.247, 19.649], [-6.905, -4.337, 19.674], [-9.985, -7.427, 19.652], [-3.384, 1.439, 19.88], [-6.483, -1.65, 19.888], [-9.584, -4.732, 19.894], [-5.417, 0.3, 20.541], [-8.517, -2.789, 20.539], [-11.617, -5.887, 20.565], [-5.869, 2.595, 20.539], [-8.97, -0.495, 20.522], [-12.07, -3.609, 20.538]]}, "structure_relaxed_in_r2scan": {"lattice_angstrom": [[-4.639, 4.639, 0.0], [-9.278, -9.278, 0.0], [-2.629, -4.632, 36.16]], "species": ["Si", "Si", "Si", "Si", "Si", "Si", "Co", "Co", "Co", "Si", "Si", "Si", "Co", "Co", "Co", "Co", "Co", "Co", "Si", "Si", "Si", "Co", "Co", "Co", "Si", "Te", "Te", "Te", "Te", "Cd", "Cd", "Cd", "Te", "Te", "Te", "Te", "Cd", "Cd", "Cd", "Cd", "Te", "Te", "Te", "Te", "Cd", "Cd", "Cd", "Cd", "Te", "Te", "Te", "Te", "Cd", "Cd", "Cd", "Cd", "Te", "Te", "Te", "Te", "Cd", "Cd", "Cd", "Cd", "Te", "Te", "Te", "Te", "Cd", "Cd", "Cd", "Cd", "Te", "Te", "Te", "Te", "Cd", "Cd", "Cd", "Te", "Cd", "Te", "Te", "Te", "Te", "Co", "Co", "Si", "Si", "Si", "Co", "Co", "Co", "Co", "Co", "Co", "Si", "Co", "Si", "Si", "Co", "Co", "Si", "Si", "Si", "Si", "Si", "Si", "Co", "Co", "Si", "Si", "Co", "Si", "Co", "Co", "Co", "Co", "Co", "Co", "Si", "Si", "Si", "Co", "Co", "Co", "Si", "Si", "Si", "Si", "Si", "Si", "Co", "Co", "Co", "Si", "Si", "Si", "Co", "Co", "Co", "Co", "Co", "Co", "Si", "Si", "Si", "Co", "Co", "Co"], "cartesian_positions_angstrom": [[-3.71, -1.51, -15.136], [-6.806, -4.58, -15.111], [-9.907, -7.68, -15.112], [-6.408, -1.822, -14.702], [-9.484, -4.97, -14.706], [-3.332, 1.251, -14.653], [-8.49, -2.989, -14.167], [-11.58, -6.036, -14.119], [-5.421, 0.166, -14.082], [-4.664, 3.703, -14.043], [-10.813, -2.526, -14.019], [-7.776, 0.582, -14.017], [-6.606, 2.577, -13.536], [-12.78, -3.583, -13.518], [-9.671, -0.546, -13.406], [-4.642, -2.358, -13.324], [-1.545, 0.691, -13.29], [-7.656, -5.5, -13.294], [-6.566, -3.496, -12.737], [-9.623, -6.666, -12.768], [-3.493, -0.522, -12.752], [-7.112, -1.32, -12.601], [-4.026, 1.854, -12.56], [-10.121, -4.445, -12.579], [-8.994, -2.436, -12.031], [-6.208, 1.022, -11.662], [-12.316, -5.125, -11.666], [-6.377, -5.463, -11.05], [-2.423, 0.74, -10.825], [-5.148, -1.982, -10.728], [-9.407, -4.492, -10.022], [-4.649, 4.583, -9.016], [-9.225, -6.742, -8.14], [-9.219, -2.302, -8.253], [-4.666, 2.019, -8.169], [-4.644, -2.772, -8.179], [-6.775, -6.944, -6.55], [-6.938, -2.316, -6.621], [-2.357, -2.293, -6.598], [-11.654, -6.946, -6.547], [-6.959, -4.639, -4.92], [-6.959, 0.0, -4.92], [-2.32, 0.0, -4.92], [-11.598, -4.639, -4.92], [-9.278, -4.639, -3.28], [-4.639, -4.639, -3.28], [-4.639, 0.0, -3.28], [0.0, 0.0, -3.28], [-9.278, -2.32, -1.64], [-4.639, -2.32, -1.64], [-4.639, 2.32, -1.64], [-9.278, -6.959, -1.64], [-11.598, -2.32, 0.0], [-6.959, -2.32, 0.0], [-2.32, -2.32, 0.0], [-2.32, 2.32, 0.0], [-6.959, -4.639, 1.64], [-6.959, 0.0, 1.64], [-2.32, 0.0, 1.64], [-11.598, -4.639, 1.64], [-9.278, -4.639, 3.28], [-4.639, -4.639, 3.28], [-4.639, 0.0, 3.28], [0.0, 0.0, 3.28], [-9.278, -2.32, 4.92], [-4.639, -2.32, 4.92], [-4.639, 2.32, 4.92], [-9.278, -6.959, 4.92], [-6.956, -6.913, 6.542], [-6.93, -2.125, 6.569], [-2.32, -2.434, 6.559], [-2.322, 2.237, 6.512], [-11.908, -4.659, 8.077], [-2.185, -0.07, 8.158], [-7.216, 0.024, 8.327], [-6.816, -4.574, 8.304], [-9.407, -4.92, 9.158], [-4.685, 0.079, 9.395], [-4.644, 4.373, 10.207], [-9.947, -6.951, 11.038], [-6.511, -4.656, 11.122], [-3.768, -2.178, 11.117], [-4.889, 1.805, 11.921], [-7.985, -1.188, 12.016], [-11.293, -3.925, 12.131], [-4.236, 3.996, 12.904], [-7.148, 0.942, 12.901], [-8.022, -6.267, 13.06], [-4.976, -3.209, 13.1], [-1.815, -0.101, 13.129], [-6.873, -4.367, 13.629], [-9.964, -7.387, 13.601], [-3.758, -1.269, 13.596], [-3.377, 1.413, 13.829], [-6.494, -1.681, 13.879], [-9.603, -4.712, 13.897], [-11.592, -5.896, 14.356], [-8.944, -0.509, 14.333], [-5.365, 0.278, 14.38], [-8.479, -2.828, 14.412], [-12.075, -3.502, 14.45], [-5.855, 2.641, 14.48], [-6.308, -6.127, 14.963], [-0.123, 0.074, 15.02], [-3.197, -3.026, 14.98], [-2.85, -0.349, 15.434], [-5.976, -3.416, 15.455], [-9.052, -6.494, 15.427], [-1.845, 1.658, 15.936], [-4.936, -1.432, 15.952], [-4.152, 2.15, 15.955], [-10.351, -4.021, 15.961], [-8.021, -4.518, 15.974], [-7.255, -0.939, 15.964], [-6.119, 1.072, 16.589], [-9.216, -2.0, 16.57], [-12.308, -5.103, 16.584], [-1.066, -0.893, 16.856], [-4.173, -3.979, 16.801], [-7.266, -7.073, 16.833], [-3.088, -2.022, 17.477], [-6.183, -5.107, 17.473], [-9.276, -8.198, 17.484], [-3.583, 0.311, 17.495], [-6.688, -2.772, 17.519], [-9.773, -5.865, 17.496], [-2.481, 2.399, 18.038], [-5.579, -0.694, 18.045], [-8.679, -3.778, 18.051], [-5.159, 1.977, 18.446], [-8.258, -1.107, 18.439], [-11.352, -4.204, 18.444], [-4.159, 3.973, 18.979], [-7.252, 0.886, 18.971], [-10.339, -2.204, 18.956], [-1.845, -0.169, 19.0], [-4.944, -3.265, 19.008], [-8.036, -6.348, 18.996], [-3.812, -1.257, 19.626], [-6.901, -4.343, 19.655], [-9.99, -7.43, 19.627], [-3.39, 1.428, 19.882], [-6.488, -1.653, 19.898], [-9.586, -4.74, 19.9], [-5.406, 0.301, 20.527], [-8.511, -2.788, 20.526], [-11.61, -5.88, 20.537], [-5.892, 2.61, 20.544], [-8.992, -0.472, 20.523], [-12.093, -3.581, 20.529]]}}, {"contact_face": "(110)", "contact_strains_percent": [5.8, -0.2], "area_angstrom2": 86.1, "formula": "Cd28Co57Si54Te32", "electron_barrier_eV": 0.33, "hole_barrier_eV": 0.91, "interface_energy_J_per_m2": 1.82, "rough_electron_barriers_at_the_semiconductors_upper_and_lower_faces_from_the_field_in_its_middle_eV": [0.12, 0.54], "k_mesh": [4, 2, 1], "largest_force_eV_per_angstrom": 0.101, "relaxation_settled": true, "thickest_mixed_layer_angstrom": 0.0, "contact_atoms": 111, "contact_atoms_over_3.6_angstrom_from_the_semiconductors": 78, "structure_from_the_learned_potential": {"lattice_angstrom": [[4.639, 4.639, 0.0], [-9.278, 9.278, 0.0], [-0.128, 4.735, 38.845]], "species": ["Co", "Si", "Co", "Si", "Co", "Si", "Si", "Si", "Si", "Si", "Si", "Si", "Si", "Co", "Co", "Co", "Si", "Si", "Co", "Co", "Co", "Co", "Co", "Co", "Si", "Si", "Si", "Co", "Te", "Te", "Te", "Te", "Cd", "Cd", "Cd", "Cd", "Te", "Te", "Te", "Te", "Cd", "Cd", "Cd", "Cd", "Te", "Te", "Te", "Te", "Cd", "Cd", "Cd", "Cd", "Te", "Te", "Te", "Te", "Cd", "Cd", "Cd", "Cd", "Te", "Te", "Te", "Te", "Cd", "Cd", "Cd", "Cd", "Te", "Te", "Te", "Te", "Cd", "Cd", "Cd", "Cd", "Te", "Te", "Te", "Te", "Cd", "Cd", "Cd", "Te", "Cd", "Te", "Te", "Te", "Co", "Co", "Si", "Si", "Si", "Co", "Co", "Co", "Co", "Co", "Co", "Si", "Si", "Co", "Co", "Si", "Co", "Si", "Si", "Si", "Si", "Si", "Si", "Co", "Co", "Si", "Si", "Co", "Si", "Co", "Co", "Co", "Co", "Co", "Co", "Si", "Si", "Si", "Co", "Co", "Co", "Si", "Si", "Si", "Si", "Si", "Si", "Co", "Co", "Co", "Si", "Si", "Si", "Co", "Co", "Co", "Co", "Co", "Co", "Si", "Si", "Si", "Co", "Co", "Co", "Si", "Si", "Si", "Si", "Si", "Si", "Co", "Co", "Co", "Si", "Si", "Si", "Co", "Co", "Co", "Co", "Co", "Co"], "cartesian_positions_angstrom": [[-5.054, 10.099, -15.622], [-4.283, 6.522, -15.586], [1.09, 3.892, -15.613], [-7.379, 9.623, -15.583], [-1.998, 6.991, -15.596], [-1.208, 3.408, -15.553], [0.073, 5.886, -15.066], [-6.108, 12.086, -15.075], [-2.972, 8.993, -15.029], [-0.273, 8.602, -14.612], [-3.355, 11.698, -14.591], [2.849, 5.55, -14.539], [-5.473, 8.413, -14.083], [-9.076, 9.159, -14.068], [-5.994, 6.101, -14.04], [1.725, 7.568, -14.011], [-2.443, 5.294, -13.971], [0.672, 2.199, -13.974], [-6.587, 10.314, -13.528], [-0.462, 4.152, -13.513], [-3.512, 7.235, -13.466], [2.269, 3.741, -13.286], [-0.804, 6.836, -13.26], [-3.9, 9.93, -13.235], [-5.034, 11.908, -12.764], [1.121, 5.711, -12.72], [-1.985, 8.786, -12.592], [-4.329, 4.635, -12.531], [-5.222, 6.782, -11.747], [-7.993, 9.26, -11.734], [-2.125, 3.532, -11.639], [1.868, 4.23, -10.793], [-0.823, 6.354, -10.75], [-4.033, 10.25, -10.671], [-4.364, 4.755, -9.655], [4.26, 4.944, -9.414], [-4.568, 11.618, -8.257], [-0.036, 7.026, -8.175], [-4.532, 7.21, -8.268], [-0.043, 2.702, -8.157], [-2.183, 11.586, -6.607], [2.265, 2.27, -6.602], [-2.218, 2.294, -6.507], [-2.381, 6.962, -6.517], [-6.959, 9.278, -4.92], [2.32, 4.639, -4.92], [-2.32, 4.639, -4.92], [-2.32, 9.278, -4.92], [0.0, 9.278, -3.28], [-4.639, 9.278, -3.28], [4.639, 4.639, -3.28], [0.0, 4.639, -3.28], [-4.639, 6.959, -1.64], [-4.639, 11.598, -1.64], [0.0, 2.32, -1.64], [0.0, 6.959, -1.64], [-2.32, 2.32, 0.0], [-2.32, 6.959, 0.0], [-2.32, 11.598, 0.0], [2.32, 2.32, 0.0], [-2.32, 4.639, 1.64], [-2.32, 9.278, 1.64], [-6.959, 9.278, 1.64], [2.32, 4.639, 1.64], [4.639, 4.639, 3.28], [0.0, 4.639, 3.28], [0.0, 9.278, 3.28], [-4.639, 9.278, 3.28], [0.0, 2.32, 4.92], [0.0, 6.959, 4.92], [-4.639, 6.959, 4.92], [-4.639, 11.598, 4.92], [-2.275, 11.726, 6.569], [2.322, 2.196, 6.519], [2.319, 7.037, 6.511], [-2.303, 6.782, 6.571], [-7.257, 9.313, 8.265], [-2.653, 4.538, 8.272], [2.273, 4.69, 8.15], [-2.096, 9.214, 8.174], [-4.671, 9.625, 9.042], [-0.186, 4.518, 9.558], [-0.927, 8.847, 10.742], [-4.385, 11.988, 10.837], [2.453, 5.49, 10.807], [1.047, 2.287, 11.641], [-2.048, 5.514, 11.765], [-4.882, 8.537, 11.831], [0.132, 4.653, 12.519], [-6.039, 10.812, 12.607], [0.569, 6.941, 12.659], [3.65, 3.852, 12.792], [-2.524, 9.993, 12.804], [-0.582, 8.844, 13.291], [-3.659, 11.942, 13.337], [2.527, 5.745, 13.323], [-2.523, 3.819, 13.514], [0.571, 0.758, 13.554], [-5.62, 6.909, 13.582], [-6.762, 8.927, 14.028], [-0.578, 2.758, 14.02], [-1.38, 6.296, 14.076], [1.748, 3.204, 14.098], [-3.702, 5.8, 14.105], [-4.388, 9.392, 14.162], [-2.351, 8.29, 14.642], [0.75, 5.196, 14.655], [-5.431, 11.39, 14.703], [0.368, 7.925, 15.085], [-2.728, 11.04, 15.138], [3.467, 4.864, 15.132], [2.368, 6.943, 15.644], [-3.813, 13.129, 15.663], [1.287, 1.512, 15.64], [-4.905, 7.683, 15.645], [-0.734, 10.007, 15.672], [-1.81, 4.592, 15.633], [-5.962, 9.646, 16.297], [0.223, 3.46, 16.283], [-2.874, 6.539, 16.284], [-3.296, 9.228, 16.521], [2.894, 3.057, 16.515], [-0.2, 6.136, 16.49], [-4.423, 11.258, 17.171], [1.759, 5.076, 17.155], [-1.336, 8.157, 17.145], [-6.756, 7.098, 17.215], [-0.571, 0.918, 17.208], [-3.672, 3.993, 17.195], [-4.642, 6.013, 17.736], [-7.734, 9.116, 17.737], [-1.554, 2.93, 17.726], [-5.06, 8.689, 18.136], [1.122, 2.509, 18.132], [-1.971, 5.597, 18.129], [-3.047, 7.701, 18.677], [-6.145, 10.801, 18.682], [0.04, 4.616, 18.673], [-2.579, 10.003, 18.701], [3.608, 3.824, 18.699], [0.512, 6.913, 18.692], [-3.648, 11.965, 19.343], [2.534, 5.78, 19.333], [-0.558, 8.866, 19.337], [-5.603, 6.914, 19.568], [0.582, 0.734, 19.567], [-2.515, 3.824, 19.56], [-6.738, 8.939, 20.21], [-0.556, 2.758, 20.206], [-3.648, 5.841, 20.212], [-4.439, 9.41, 20.233], [1.745, 3.225, 20.231], [-1.354, 6.316, 20.233], [-2.33, 8.326, 20.782], [-5.42, 11.426, 20.777], [0.76, 5.239, 20.775], [-2.751, 11.001, 21.177], [3.439, 4.82, 21.167], [0.332, 7.904, 21.173], [-0.741, 10.019, 21.696], [-3.818, 13.118, 21.704], [2.352, 6.925, 21.687], [-4.896, 7.687, 21.747], [1.292, 1.511, 21.756], [-1.813, 4.6, 21.759], [-5.959, 9.653, 22.398], [0.217, 3.473, 22.388], [-2.88, 6.55, 22.415], [-3.283, 9.219, 22.627], [2.909, 3.052, 22.613], [-0.197, 6.133, 22.618]]}, "structure_relaxed_in_r2scan": {"lattice_angstrom": [[4.639, 4.639, 0.0], [-9.278, 9.278, 0.0], [-0.135, 4.724, 38.846]], "species": ["Co", "Si", "Co", "Si", "Co", "Si", "Si", "Si", "Si", "Si", "Si", "Si", "Si", "Co", "Co", "Co", "Si", "Si", "Co", "Co", "Co", "Co", "Co", "Co", "Si", "Si", "Si", "Co", "Te", "Te", "Te", "Te", "Cd", "Cd", "Cd", "Cd", "Te", "Te", "Te", "Te", "Cd", "Cd", "Cd", "Cd", "Te", "Te", "Te", "Te", "Cd", "Cd", "Cd", "Cd", "Te", "Te", "Te", "Te", "Cd", "Cd", "Cd", "Cd", "Te", "Te", "Te", "Te", "Cd", "Cd", "Cd", "Cd", "Te", "Te", "Te", "Te", "Cd", "Cd", "Cd", "Cd", "Te", "Te", "Te", "Te", "Cd", "Cd", "Cd", "Te", "Cd", "Te", "Te", "Te", "Co", "Co", "Si", "Si", "Si", "Co", "Co", "Co", "Co", "Co", "Co", "Si", "Si", "Co", "Co", "Si", "Co", "Si", "Si", "Si", "Si", "Si", "Si", "Co", "Co", "Si", "Si", "Co", "Si", "Co", "Co", "Co", "Co", "Co", "Co", "Si", "Si", "Si", "Co", "Co", "Co", "Si", "Si", "Si", "Si", "Si", "Si", "Co", "Co", "Co", "Si", "Si", "Si", "Co", "Co", "Co", "Co", "Co", "Co", "Si", "Si", "Si", "Co", "Co", "Co", "Si", "Si", "Si", "Si", "Si", "Si", "Co", "Co", "Co", "Si", "Si", "Si", "Co", "Co", "Co", "Co", "Co", "Co"], "cartesian_positions_angstrom": [[-5.02, 10.13, -15.619], [-4.273, 6.53, -15.59], [1.116, 3.927, -15.603], [-7.361, 9.633, -15.593], [-1.972, 7.026, -15.6], [-1.198, 3.421, -15.57], [0.071, 5.893, -15.084], [-6.09, 12.094, -15.084], [-2.958, 9.012, -15.054], [-0.25, 8.606, -14.625], [-3.346, 11.709, -14.614], [2.851, 5.56, -14.561], [-5.453, 8.438, -14.103], [-9.074, 9.186, -14.077], [-5.993, 6.106, -14.032], [1.746, 7.59, -14.002], [-2.433, 5.314, -13.986], [0.691, 2.217, -13.993], [-6.556, 10.326, -13.525], [-0.469, 4.142, -13.514], [-3.517, 7.259, -13.465], [2.269, 3.751, -13.286], [-0.792, 6.824, -13.267], [-3.865, 9.941, -13.238], [-5.001, 11.932, -12.776], [1.136, 5.699, -12.744], [-1.965, 8.766, -12.619], [-4.36, 4.645, -12.51], [-5.23, 6.8, -11.749], [-8.055, 9.305, -11.744], [-2.152, 3.479, -11.62], [1.849, 4.161, -10.788], [-0.797, 6.216, -10.779], [-4.004, 10.25, -10.676], [-4.456, 4.746, -9.688], [4.194, 4.956, -9.407], [-4.573, 11.625, -8.25], [-0.06, 7.014, -8.192], [-4.544, 7.212, -8.266], [-0.055, 2.694, -8.122], [-2.197, 11.587, -6.614], [2.265, 2.271, -6.605], [-2.254, 2.294, -6.513], [-2.391, 6.96, -6.529], [-6.959, 9.278, -4.92], [2.32, 4.639, -4.92], [-2.32, 4.639, -4.92], [-2.32, 9.278, -4.92], [0.0, 9.278, -3.28], [-4.639, 9.278, -3.28], [4.639, 4.639, -3.28], [0.0, 4.639, -3.28], [-4.639, 6.959, -1.64], [-4.639, 11.598, -1.64], [0.0, 2.32, -1.64], [0.0, 6.959, -1.64], [-2.32, 2.32, 0.0], [-2.32, 6.959, 0.0], [-2.32, 11.598, 0.0], [2.32, 2.32, 0.0], [-2.32, 4.639, 1.64], [-2.32, 9.278, 1.64], [-6.959, 9.278, 1.64], [2.32, 4.639, 1.64], [4.639, 4.639, 3.28], [0.0, 4.639, 3.28], [0.0, 9.278, 3.28], [-4.639, 9.278, 3.28], [0.0, 2.32, 4.92], [0.0, 6.959, 4.92], [-4.639, 6.959, 4.92], [-4.639, 11.598, 4.92], [-2.28, 11.723, 6.564], [2.321, 2.21, 6.529], [2.318, 7.038, 6.525], [-2.306, 6.791, 6.587], [-7.23, 9.308, 8.244], [-2.628, 4.543, 8.282], [2.254, 4.686, 8.137], [-2.084, 9.226, 8.182], [-4.657, 9.669, 9.054], [-0.171, 4.581, 9.627], [-0.923, 8.789, 10.761], [-4.432, 12.046, 10.838], [2.533, 5.456, 10.819], [1.023, 2.26, 11.629], [-2.06, 5.522, 11.774], [-4.897, 8.559, 11.846], [0.142, 4.69, 12.464], [-6.083, 10.816, 12.574], [0.599, 6.932, 12.685], [3.675, 3.855, 12.851], [-2.539, 9.963, 12.817], [-0.582, 8.819, 13.298], [-3.647, 11.943, 13.316], [2.556, 5.754, 13.333], [-2.533, 3.831, 13.519], [0.585, 0.788, 13.561], [-5.61, 6.883, 13.576], [-6.761, 8.911, 14.046], [-0.582, 2.769, 14.052], [-1.374, 6.305, 14.067], [1.75, 3.202, 14.089], [-3.712, 5.782, 14.137], [-4.401, 9.383, 14.174], [-2.358, 8.287, 14.658], [0.752, 5.196, 14.652], [-5.439, 11.38, 14.699], [0.356, 7.918, 15.109], [-2.74, 11.028, 15.136], [3.451, 4.87, 15.162], [2.345, 6.93, 15.646], [-3.842, 13.116, 15.65], [1.294, 1.515, 15.655], [-4.91, 7.671, 15.654], [-0.765, 9.975, 15.664], [-1.806, 4.592, 15.644], [-5.972, 9.649, 16.284], [0.218, 3.477, 16.264], [-2.889, 6.544, 16.277], [-3.314, 9.235, 16.532], [2.888, 3.067, 16.527], [-0.208, 6.144, 16.5], [-4.429, 11.257, 17.178], [1.756, 5.08, 17.168], [-1.344, 8.151, 17.163], [-6.738, 7.109, 17.198], [-0.544, 0.939, 17.208], [-3.648, 4.013, 17.188], [-4.65, 6.006, 17.737], [-7.739, 9.108, 17.733], [-1.552, 2.93, 17.73], [-5.064, 8.693, 18.138], [1.123, 2.517, 18.13], [-1.971, 5.605, 18.133], [-3.069, 7.681, 18.68], [-6.16, 10.78, 18.677], [0.024, 4.598, 18.668], [-2.579, 10.002, 18.697], [3.612, 3.827, 18.698], [0.514, 6.916, 18.69], [-3.656, 11.972, 19.331], [2.528, 5.793, 19.327], [-0.569, 8.871, 19.327], [-5.612, 6.923, 19.574], [0.578, 0.744, 19.577], [-2.52, 3.836, 19.574], [-6.74, 8.937, 20.213], [-0.553, 2.76, 20.209], [-3.65, 5.84, 20.214], [-4.421, 9.426, 20.234], [1.77, 3.246, 20.224], [-1.331, 6.332, 20.231], [-2.339, 8.323, 20.78], [-5.427, 11.424, 20.77], [0.754, 5.239, 20.766], [-2.749, 11.002, 21.172], [3.445, 4.825, 21.163], [0.342, 7.908, 21.172], [-0.759, 9.997, 21.699], [-3.835, 13.1, 21.711], [2.342, 6.909, 21.699], [-4.894, 7.692, 21.736], [1.303, 1.519, 21.736], [-1.81, 4.611, 21.749], [-5.961, 9.665, 22.387], [0.21, 3.489, 22.383], [-2.89, 6.565, 22.406], [-3.29, 9.233, 22.638], [2.91, 3.067, 22.621], [-0.192, 6.138, 22.625]]}}], "notes_on_the_results": {"notes": ["in cells 1 and 2 the two interfaces together are rich in the semiconductor's anions, as the search could choose among a face's endings and add atoms; a real contact with fewer to draw on could have another barrier", "at electron barriers under 0.12 eV the Fermi level is inside r²SCAN's own conduction band, whose electrons may hold the barrier up", "the search could add or remove atoms at the chemical potentials given, as if from a reservoir, and the interface energy includes what that gained; had the two crystals been their only source, with pure elements left over, the same cells would give 2.24 J/m², or less if those elements reacted in turn", "the calculated gap is 0.2 to 0.4 eV narrower than the measured one"]}, "run_times": ["structure search with the learned potential PET-MAD, 5 runs (85 to 202 atoms): 607 to 1,232 s each on 16 vCPUs (AMD EPYC).", "r²SCAN relaxation in our DFT code, 2 runs (150 to 171 atoms): 164 to 244 s each on 16 vCPUs (AMD EPYC).", "r²SCAN single point in our DFT code (150 atoms): 1,202 s on 16 vCPUs (AMD EPYC).", "r²SCAN single point in our DFT code (171 atoms): 289 s on 16 vCPUs (AMD EPYC)."]}